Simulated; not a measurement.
{"formula": "Li2Pb3Br8", "space_group": "C2/m", "property": "relaxed structure and formation energy", "method": {"name": "r²SCAN+rVV10", "program": "dft"}, "notes": ["A learned potential took the relaxation's first steps, and DFT finished it. No distortion of lower symmetry was looked for, except any that an order of spins or orbitals brings, so the crystal may be unstable against one.", "The values with spin–orbit coupling rest on a further run, with no atom moved. All the others leave it out. In our tests on four compounds of Pb, formation energies lay 0.12 eV per atom below measured enthalpies on average without the coupling, and 0.03 below with it.", "The hull is built from a list of measured and predicted phases of these elements, in the same method. Most of those were relaxed by a learned potential and then loosely by DFT, which in a few left the potential's cell as it was.", "Without spin–orbit coupling, which lowers free atoms of Tl, Pb, Bi and Po, the cohesive energy is too high.", "A label such as Pb1 counts that element's sites, in the structure's order.", "The formation energy is relative to bcc Li, fcc Pb and solid Br₂.", "Our list of phases has no other structure of this formula, so none was compared.", "Without spin–orbit coupling, the gap in r²SCAN+rVV10 of a halide of Tl or Pb is typically about 10% too narrow.", "With spin–orbit coupling a gap in r²SCAN+rVV10 is usually too narrow, so it needn't be nearer the real one than the gap without."], "structure": {"cell": {"a": 13.804, "b": 8.755, "c": 7.46, "beta": 111.16}, "sites": [["Li", "4i", 0.336, 0, 0.8851], ["Pb", "2a", 0, 0, 0], ["Pb", "4h", 0, 0.2645, 0.5], ["Br", "4i", 0.1323, 0, 0.7496], ["Br", "4i", 0.3656, 0, 0.2431], ["Br", "8j", 0.1297, 0.2516, 0.2511]], "relaxed_in": "r²SCAN+rVV10", "before_relaxation": {"source": "a calculated one from the Alexandria database", "space_group": "C2/m", "cell": {"a": 14.193, "b": 8.89, "c": 7.594, "beta": 110.93}, "sites": [["Li", "4i", 0.3347, 0, 0.883], ["Pb", "2a", 0, 0, 0], ["Pb", "4h", 0, 0.2642, 0.5], ["Br", "4i", 0.1304, 0, 0.7497], ["Br", "4i", 0.3703, 0, 0.2445], ["Br", "8j", 0.1258, 0.2525, 0.2486]]}}, "values": {"formation_energy_eV_per_atom": -1.212, "energy_above_hull_meV_per_atom": 52, "cohesive_energy_eV_per_atom": 3.09, "band_gap_eV": 3.27, "gap_is_direct": true, "least_direct_gap_eV": 3.27, "density_g_per_cm3": 5.03, "volume_Å3_per_atom": 32.34, "magnetic_order": "none", "formation_energy_with_spin_orbit_eV_per_atom": -1.146, "band_gap_with_spin_orbit_eV": 2.74, "least_direct_gap_with_spin_orbit_eV": 2.74, "dimensions_of_bonding": 3, "is_polar": false, "nearest_neighbours_Å": {"Li–Br": 2.52, "Pb–Br": 2.97}, "neighbours": {"Li": "4 Br (2 at 2.52, 1 at 2.55 and 1 at 2.62 Å) [LiBr₄, with angles of 98, 100, 116 and 120°]", "Pb1": "6 Br (4 at 3.02 and 2 at 3.05 Å) [PbBr₆ octahedron, angles 86 to 94°]", "Pb2": "6 Br (2 at 2.97, 2 at 3.01 and 2 at 3.12 Å) [PbBr₆ octahedron, angles 84 to 93°]", "Br1": "1 Li at 2.62 Å and 3 Pb (1 at 3.05 and 2 at 3.12 Å)", "Br2": "1 Li at 2.55 Å and 2 Pb at 2.97 Å", "Br3": "1 Li at 2.52 Å and 2 Pb at 3.01 and 3.02 Å"}, "lowest_mixture_of_other_formulas": [{"formula": "PbBr2", "space_group": "Pnma", "share_of_atoms": 0.692, "formation_energy_eV_per_atom": -1.055, "structure_is_from": "the Materials Project"}, {"formula": "LiBr", "space_group": "Fm-3m", "share_of_atoms": 0.308, "formation_energy_eV_per_atom": -1.736, "structure_is_from": "the Materials Project"}], "energy_above_that_mixture_meV_per_atom": 52}, "notes_on_the_results": {"notes": ["Through its 4 Br, Li shares corners with 9 Pb. Through its 6 Br, each Pb shares edges with 4 Pb, and corners with 6 Li.", "The relaxed crystal is itself among the listed phases, one from Alexandria.", "No moments survive from a start with parallel spins.", "The band gap is direct, at the zone-boundary point k = (1, 0, 0). Here k is in the reciprocal axes of the conventional cell."], "on_the_method": {"known_error": "On compounds with a large volume per atom in our tests, it missed measured formation enthalpies by 0.06 eV per atom and volumes by 1.7% on average. Its competing phases and elements may have used any of our builds. Put on one zero, their energies agreed within 0.13 meV per atom in nine of ten, but about one magnetic run in fifty ended in another state."}}, "run_times": {"relaxation_and_ground_state": ["The learned potential PET-MAD, first guess at the structure, which DFT may not use (13 atoms): 11 s on 4 vCPUs (AMD EPYC).", "r²SCAN+rVV10 single point, 3 runs (13 atoms): from 9 s (18 k-points) to 15 s (105 k-points) on 4 vCPUs, summing to 34 s.", "r²SCAN+rVV10 relaxation (13 atoms, 24 k-points, 6 steps): 27 s on 4 vCPUs (Intel Xeon Platinum 8259CL).", "r²SCAN+rVV10 single point with band energies, 2 runs (13 atoms, 24 k-points): 16 s (bands at 21 k-points) and 26 s (bands at 77 k-points) on 4 vCPUs (Intel Xeon 6975P-C).", "r²SCAN+rVV10+SOC single point with band energies, 2 runs (13 atoms, 18 k-points): 12 s (bands at 10 k-points) and 12 s (with a search for the band edges over many further k-points) on 16 vCPUs (AMD EPYC).", "Together these used 14 vCPU-minutes."]}}